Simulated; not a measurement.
{"material": "amorphous Si₆₉Al₃₁ oxide", "nominal_atomic_percent": {"Al": 10.9, "O": 64.85, "Si": 24.25}, "how_its_cells_were_made": "The learned potential PET-MAD-S 1.6 cooled 6 melts of about 99 atoms (starting temperature 3900 to 4500 K) at 87 to 98 K/ps, with its pressure corrected to DFT's, to 45% of their starting temperature, and then to 300 K in a few ps. VASP, in r²SCAN+rVV10 without spin, then relaxed each glass's atoms and volume at 0 K. Springs kept the hot anions from pairing. So fast a quench leaves more disorder than a real glass has, and the composition may really crystallise or unmix.", "cell": "Number 1 of 6. One cell's values scatter about the glass's.", "atoms_in_the_cell": {"Al": 10, "O": 63, "Si": 24}, "structure": {"method": "A learned potential's quench, last relaxed in r²SCAN+rVV10 by our DFT code.", "cubic_cell_side_angstrom": 10.905, "positions_angstrom": {"Al": [[3.91, 0.59, 6.46], [8.53, 1.25, 0.62], [3.51, 4.16, 10.24], [6.76, 4.41, 3.36], [7.05, 3.32, 10.01], [4.89, 9.03, 8.19], [4.68, 1.76, 9.82], [9.81, 8.5, 3.08], [6.09, 3.5, 6.42], [0.17, 1.75, 2.05]], "O": [[7.86, 0.04, 7.4], [3.21, 9.42, 0.96], [5.67, 3.05, 3.2], [4.63, 0.63, 0.21], [7.86, 8.39, 9.99], [7.07, 4.29, 5.12], [0.54, 5.82, 7.7], [5.72, 5.7, 2.8], [8.51, 3.71, 9.14], [3.54, 9.85, 7.23], [4.87, 1.09, 7.96], [7.21, 6.86, 5.43], [1.46, 3.37, 4.97], [9.2, 5.27, 0.48], [3.14, 6.64, 2.51], [2.35, 1.02, 5.85], [4.15, 8.44, 9.58], [3.22, 2.06, 3.6], [10.32, 7.4, 10.42], [5.23, 3.55, 10.1], [10.39, 3.27, 1.68], [6.64, 1.64, 9.51], [0.63, 6.04, 1.5], [4.59, 6.99, 4.76], [9.5, 1.48, 10.14], [10.64, 7.42, 5.72], [8.35, 4.46, 2.82], [9.33, 0.99, 2.26], [0.55, 8.24, 3.36], [2.95, 2.46, 9.84], [0.75, 1.24, 3.59], [5.77, 9.17, 0.64], [0.92, 9.56, 7.38], [7.72, 10.7, 0.34], [2.56, 7.46, 7.67], [8.92, 1.23, 5.08], [9.14, 9.81, 3.86], [3.63, 4.63, 4.08], [4.74, 10.52, 2.72], [1.44, 6.0, 4.47], [7.84, 2.96, 0.73], [6.22, 9.0, 4.34], [2.17, 8.48, 5.34], [9.36, 7.53, 8.01], [7.06, 0.44, 3.46], [6.48, 4.94, 7.35], [0.38, 3.11, 9.41], [1.62, 9.22, 9.86], [2.87, 4.62, 0.88], [5.12, 0.24, 5.29], [9.69, 2.04, 7.5], [6.16, 10.11, 9.01], [2.78, 5.09, 6.52], [10.05, 9.75, 9.28], [1.14, 1.44, 0.64], [7.04, 2.13, 6.95], [5.62, 8.23, 6.89], [9.09, 5.42, 6.54], [2.88, 5.19, 9.04], [4.62, 2.9, 5.71], [2.45, 7.07, 0.05], [9.25, 7.47, 1.88], [1.17, 0.7, 8.99]], "Si": [[9.39, 8.27, 9.43], [10.11, 6.55, 0.87], [5.75, 10.51, 3.97], [5.88, 7.81, 5.38], [10.16, 6.54, 7.02], [4.38, 3.02, 4.09], [6.55, 0.72, 8.16], [2.23, 4.76, 5.08], [8.52, 1.36, 6.64], [4.59, 10.23, 1.14], [2.89, 8.54, 10.55], [9.0, 4.0, 1.46], [4.33, 6.11, 3.44], [2.24, 6.05, 1.26], [1.88, 1.83, 4.54], [6.91, 9.59, 10.5], [1.0, 7.55, 4.7], [1.36, 1.93, 10.04], [2.18, 5.88, 7.82], [9.74, 2.65, 9.05], [8.65, 0.4, 3.68], [0.68, 10.09, 8.91], [2.27, 8.84, 6.9], [7.52, 5.49, 6.21]]}}, "density": {"method": "The volume that VASP's r²SCAN+rVV10 gave after the learned potential's quench.", "known_error": "It was 4% from the measured density (root mean square) in 45 oxide glasses and dense films.", "g_per_cm3": 2.5}, "thermal_conductivity": {"method": "Calculated by the harmonic theory of Allen and Feldman, in r²SCAN+rVV10 without spin, by our plane-wave PAW DFT code. That relaxed the cell's atoms again at its volume, to 0.003 eV/Å, and found its force constants by perturbation theory, at 500 eV and Γ. They were interpolated to 4×4×4 wavevectors, with the long-ranged forces of the Born charges. A mode's diffusivity sums its couplings to the others by the heat flux, and we gave that sum's delta function a Gaussian's standard deviation of 1.6 meV, which is four spacings of the lower half of the modes. The modes have Bose–Einstein statistics, and the structure is frozen at every temperature. Anharmonicity, the long free paths of sound waves, any electrons' heat and a film's interfaces are left out.", "known_error": "It usually reads low, and it failed its check on films. For about 55 bulk oxide glasses at room temperature, it gave a median 0.8 of the measured value, and 0.65 to 1.1 for eight in ten. About a quarter of those were measured as diffusivities, which we multiplied by our own heat capacities. For 19 oxide and nitride films the median was 0.8 too, but that range was 0.5 to 1.6, and it predicted the changes between one laboratory's films no better than assuming none. In–Zn and In–Ga–Zn oxides read 0.45 to 0.75, and no oxide of Hf or Zr could be checked. Other temperatures are nearly unchecked, and the cold values can be much lower still, as Si₃N₄'s was at 100 K.", "at_300_k_w_per_m_k": 0.946, "along_x_y_and_z_at_300_k_w_per_m_k": [0.996, 0.9, 0.941], "by_temperature_w_per_m_k": {"100 K": 0.436, "150 K": 0.629, "200 K": 0.767, "250 K": 0.869, "300 K": 0.946, "400 K": 1.05, "500 K": 1.12, "600 K": 1.16}}, "dielectric_response": {"method": "Perturbation theory in r²SCAN+rVV10 by our DFT code, on a shifted 2×2×2 mesh, with the ions' part from the harmonic modes at Γ. One soft mode can dominate that part in a cell.", "known_error": "These weren't themselves checked against measurements. In 356 oxide cells both constants were a median 2% above those of a method in VASP, whose static constant erred by about 25% against measured oxides. That one was 1.6 to 1.8 times too high for five of nine films with much La or Zr, and only 0.4 to 0.6 of the four highest measured constants, those of Nb₂O₅, SrTa₂O₆, LaLuO₃ and a bismuth borate.", "electronic_dielectric_constant": 2.34, "static_dielectric_constant": 4.89, "mean_born_charges_e": {"Al": 2.67, "O": -1.63, "Si": 3.17}}, "run_times": ["r²SCAN+rVV10 relaxation, perturbation theory with a field and Allen–Feldman sums in our DFT code (97 atoms): 413 s on 16 vCPUs (AMD EPYC)."]}